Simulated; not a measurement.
{"formula": "NaAg2IrCl6", "space_group": "R-3", "property": "refractive index and optical absorption", "method": {"name": "r²SCAN by independent particles, moved to HSE06's gap, without excitons, local fields, phonons or spin–orbit coupling", "program": "dft", "known_error": "In our tests on 54 crystals with direct gaps over 1.2 eV, it missed the refractive index measured below the gap by 3% on average, while Abbe numbers were about a quarter too high, and absorption near the edge was often only half the measured."}, "notes": ["If p, d or f levels of Ir form a band edge, spin–orbit coupling mixes them, which can brighten a weak or forbidden transition, though not one that parity forbids.", "If this gap lies between the filled and the empty d levels of Ir, excitations within that shell can absorb light far below it.", "The onsets share the error of HSE06's gap. We have no test on such crystals, and in our tests on nine compounds of Pd, Pt or Ir without moments, none an oxide, fluoride or chloride, HSE06 missed the measured gap by 0.3 eV on average, either way.", "Coordinates of k are in the reciprocal axes of the conventional cell.", "The remaining notes are on the crystal's structure and ground state.", "r²SCAN puts Cu's and Ag's filled d levels too high, so such a compound's gap is typically 1 to 2 eV too narrow, and can close."], "caution": "Some of these results are doubtful; see the notes after them.", "structure": {"cell": {"a": 6.692, "c": 17.795}, "sites": [["Na", "3a", 0, 0, 0], ["Ag", "6c", 0, 0, 0.2013], ["Ir", "3b", 0, 0, 0.5], ["Cl", "18f", 0.0239, 0.3001, 0.5756]], "relaxed_in": "r²SCAN", "starting_structure": "a calculated one from the Alexandria database"}, "values": {"refractive_index_at_long_wavelengths": 1.94, "electronic_permittivity": 3.78, "refractive_index_at_589_nm": 2.0, "refractive_index_at_589_nm_by_polarisation": {"across c": 2.03, "along c": 1.93}, "birefringence_at_long_wavelengths": 0.085, "birefringence_at_589_nm": 0.098, "abbe_number": 24, "onset_of_direct_absorption_at_1_per_μm_eV": 3.59, "onset_above_band_gap_eV": 0.1, "onset_of_direct_absorption_at_10_per_μm_eV": 3.81, "direct_absorption_at_589_nm_per_μm": 0, "efficiency_of_an_ideal_solar_cell_0.5_μm_thick_by_direct_absorption_percent": 1.0}, "ground_state": {"method": "r²SCAN", "program": "dft", "energy_above_hull_meV_per_atom": 22, "magnetic_order": "none"}, "notes_on_the_results": {"notes": ["Every transition is moved up by 1.18 eV, which makes the least direct gap 3.49 eV, as in HSE06. That is also its band gap.", "The transition across r²SCAN's least direct gap, at the zone-boundary point k = (0, 0.5, 1), is forbidden or nearly so: its Kane energy 2|p|²/m is under 0.01 eV. The first transition at that point whose mean Kane energy is 1 eV or more lies 2.61 eV higher.", "The polarisations' onsets lie close together: their spread, from where one reaches 1 per μm to where all do, is 0.05 eV.", "Up to 10 eV, the mean ε₂, smoothed by 0.1 eV, has 6 peaks, of which the lowest in energy and the most prominent are 1.0 at 3.9 eV, 4.9 at 6.3 eV, 6.0 at 8.0 eV and 3.5 at 9.2 eV.", "Spin–orbit coupling, which is left out, narrows the least direct gap by 0.05 eV, and may move the onsets by as much."]}, "run_times": {"this_property": ["HSE06 single point with band energies (10 atoms, 50 k-points, bands at 2 k-points): 32 s on 16 vCPUs (Intel Xeon).", "r²SCAN single point with independent-particle optics (10 atoms, 98 k-points, 102 bands, k·p interpolation between the k-points): 52 s on 4 vCPUs (Intel Xeon).", "r²SCAN single point with independent-particle optics (10 atoms, 98 k-points, 1 k-point for the optics, 23 empty bands): 20 s on 4 vCPUs (Intel Xeon).", "Together these used 13 vCPU-minutes."]}}